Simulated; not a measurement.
{"formula": "AlSb", "space_group": "F-43m", "property": "a dopant's or impurity's charge states, levels and formation energy", "of": {"defect": "W on Al's site"}, "series": ["Guests on Al's site in AlSb (F-43m)", "W on Al's site in different crystals"], "results": {"r²SCAN+rVV10": {"method": {"name": "r²SCAN+rVV10 supercell at one k-point, searched from several starting structures in PBEsol, corrected for its size, and set against HSE06's band edges, with the energies of the states that are stable or nearly so from a larger supercell of 128 atoms at four k-points", "program": "VASP 6.6.1 for the supercells and the alignment of the band edges, and our DFT code for the host's permittivities, gap in HSE06 and competing phases, with our own scripts for the search, the relaxations and the size correction", "known_error": "As it's run here, against 33 measured levels of 4d and 5d metals on a site (21 in Si or Ge), this method was 0.18 eV off on average, or 14% of the gap (35% at worst), and mostly too high, where guessing mid-gap is 26% off. Any that it didn't find in the gap (5) count as at its edge. That passed our mark. The tests of the method as it's run here weren't blind: the calculation, and our rules for which values count, were refined after results on those cases had been seen, though nothing was fitted to them. Formation energies were checked only for 8 interstitial 3d metals in Si, and were 0.43 eV (16%) from measured ones on average, and mostly too low.", "formation_energies": "They are VASP's, all lowered by 0.01 eV, which is our DFT code's difference from it on single points at a charge of +1, each with its own elements. That is because VASP's PAW files here are lighter."}, "values": {"host_band_gap_in_HSE06_eV": 1.76, "stable_charges": [1, 0, -1], "transition_levels": [{"charges": "+1/0", "above_valence_band_eV": 0.95, "below_conduction_band_eV": 0.81}, {"charges": "0/-1", "above_valence_band_eV": 1.39, "below_conduction_band_eV": 0.37}], "formation_energy_with_fermi_level_at_valence_band_top_eV": {"+1": 2.94, "0": 3.89, "-1": 5.27, "-2": 7.13, "-3": 9.78}, "formation_energy_with_fermi_level_in_mid_gap_eV": 3.81, "growth_for_these_energies": {"favours_the_defect": "most", "chemical_potentials_from_elements_at_0_K_eV": {"W": 0.0, "Al": -0.48}, "in_equilibrium_with": ["elemental Sb", "elemental W"]}, "unpaired_electrons": {"+1": 2, "0": 3, "-1": null}, "capture_of_a_carrier": {"check_of_the_relaxation_energy": {"method": "r²SCAN+rVV10 in VASP, on its own structures, corrected for each cell's size", "in_the_first_supercell_at_one_k_point_eV": 0.17, "in_128_atoms_with_four_k_points_eV": 0.14}, "charge_before": 0, "captures": "hole", "zero_phonon_line_eV": 0.95, "relaxation_energy_eV": 0.17, "mean_phonon_energy_meV": 23, "huang_rhys_factor": 7.2, "classical_barrier_to_nonradiative_capture_eV": 0.93, "emission_peak_if_radiative_eV": 0.78, "emission_width_at_300_K_eV": 0.23}}, "bader_charges": {"method": "Bader's partition of r²SCAN+rVV10's density in our DFT code, on VASP's structures and spins, in units of e. They are usually much smaller than formal charges.", "by_the_cell's_charge": {"+1": {"guest": 0.6, "atom_that_it_replaces": 1.84, "nearest_neighbours": [{"element": "Sb", "count": 4, "mean_charge": -1.38, "in_the_perfect_crystal": -1.84}]}, "0": {"guest": 0.51, "atom_that_it_replaces": 1.84, "nearest_neighbours": [{"element": "Sb", "count": 4, "mean_charge": -1.48, "in_the_perfect_crystal": -1.84}]}, "−1": {"guest": 0.41, "atom_that_it_replaces": 1.84, "nearest_neighbours": [{"element": "Sb", "count": 4, "mean_charge": -1.51, "in_the_perfect_crystal": -1.84}]}}}, "second_code": {"method": "Our DFT code repeated the stable states in r²SCAN+rVV10 as single points on VASP's structures and spins, with its own PAW files and its own energies of the elements. It then searched each for a lower electronic state, with the spin free and the atoms held. The structures, the band edges, any change in a larger supercell and any hydrogen-like estimate are taken from the first calculation, so those aren't checked.", "levels_above_valence_band": {"(+1/0)": {"VASP_eV": 0.95, "dft_eV": 0.96, "difference_as_percent_of_the_gap": 0.3}, "(0/−1)": {"VASP_eV": 1.39, "dft_eV": 1.44, "difference_as_percent_of_the_gap": 2.7}}, "formation_energy_from_the_elements_in_mid_gap": {"VASP_eV": 4.3, "dft_eV": 4.29, "difference_as_percent": -0.2}, "search_by_charge": {"+1": "It found no state more than 0.05 eV lower.", "0": "It found no state more than 0.05 eV lower.", "−1": "It found no state more than 0.05 eV lower."}}}, "HSE06": {"method": {"name": "HSE06 supercell at one k-point, with the atoms relaxed from where r²SCAN+rVV10 left them after a search in PBEsol, and corrected for its size, with r²SCAN+rVV10's changes of energy in a larger supercell of 128 atoms at four k-points", "program": "Our DFT code, after the semilocal runs in VASP 6.6.1, with our own scripts for the search, the relaxations and the size correction", "known_error": "As it's run here, against 33 measured levels of 4d and 5d metals on a site (21 in Si or Ge), this method was 0.12 eV off on average, or 10% of the gap (32% at worst), and mostly too high, where guessing mid-gap is 26% off. Any that it didn't find in the gap (6) count as at its edge. That passed our mark. The tests of the method as it's run here weren't blind: the calculation, and our rules for which values count, were refined after results on those cases had been seen, though nothing was fitted to them."}, "values": {"host_band_gap_eV": 1.76, "stable_charges": [1, 0, -1], "transition_levels": [{"charges": "+1/0", "above_valence_band_eV": 0.76, "below_conduction_band_eV": 0.99}, {"charges": "0/-1", "above_valence_band_eV": 1.27, "below_conduction_band_eV": 0.48}], "capture_of_a_carrier": {"doubt": "In r²SCAN+rVV10 a larger supercell with four k-points makes the relaxation energy 38% lower. If the defect's level is nearly degenerate, those four can hide a real Jahn–Teller distortion, and that cell's value may itself be too low. Neither cell's value is known to be right. This capture's own is the first cell's, so it and the distance, Huang–Rhys factor, barrier and emission that go with it can't be trusted. The zero-phonon line doesn't depend on it.", "charge_before": 1, "captures": "electron", "zero_phonon_line_eV": 0.99, "relaxation_energy_eV": 0.15, "mean_phonon_energy_meV": 24, "huang_rhys_factor": null, "classical_barrier_to_nonradiative_capture_eV": null, "emission_peak_if_radiative_eV": null, "emission_width_at_300_K_eV": null}}}, "DD-RSH-CAM": {"method": {"name": "DD-RSH-CAM supercell at one k-point, with the atoms relaxed from where r²SCAN+rVV10 left them after a search in PBEsol, and corrected for its size, with r²SCAN+rVV10's changes of energy in a larger supercell of 128 atoms at four k-points", "program": "Our DFT code, after the semilocal runs in VASP 6.6.1, with our own scripts for the search, the relaxations and the size correction", "known_error": "As it's run here, against 31 measured levels of 4d and 5d metals on a site (21 in Si or Ge), this method was 0.17 eV off on average, or 13% of the gap (32% at worst), and mostly too high, where guessing mid-gap is 25% off. Any that it didn't find in the gap (6) count as at its edge. That passed our mark. It gave no value for 2 more. The tests of the method as it's run here weren't blind: the calculation, and our rules for which values count, were refined after results on those cases had been seen, though nothing was fitted to them."}, "values": {"host_band_gap_eV": 1.79, "stable_charges": [1, 0, -1, -2], "transition_levels": [{"charges": "+1/0", "above_valence_band_eV": 0.76, "below_conduction_band_eV": 1.03}, {"charges": "0/-1", "above_valence_band_eV": 1.28, "below_conduction_band_eV": 0.52}, {"charges": "-1/-2", "above_valence_band_eV": 1.77, "below_conduction_band_eV": 0.02}], "capture_of_a_carrier": {"doubt": "In r²SCAN+rVV10 a larger supercell with four k-points makes the relaxation energy 38% lower. If the defect's level is nearly degenerate, those four can hide a real Jahn–Teller distortion, and that cell's value may itself be too low. Neither cell's value is known to be right. This capture's own is the first cell's, so it and the distance, Huang–Rhys factor, barrier and emission that go with it can't be trusted. The zero-phonon line doesn't depend on it.", "charge_before": 1, "captures": "electron", "zero_phonon_line_eV": 1.03, "relaxation_energy_eV": 0.16, "mean_phonon_energy_meV": 23, "huang_rhys_factor": null, "classical_barrier_to_nonradiative_capture_eV": null, "emission_peak_if_radiative_eV": null, "emission_width_at_300_K_eV": null}}}}, "formation_energy_from_the_elements_in_mid_gap": {"about": "The guest comes from its element at 0 K, and any atom that it replaces returns to its own, so no compound limits their chemical potentials. The Fermi level is in the middle of HSE06's gap, and each method has its own lowest charge there. The elements have r²SCAN's structures and magnetic orders in each method, but for weak moments and moves worth under 0.05 eV, and any change that r²SCAN found in a larger supercell is added in each, unless the notes on HSE06 say otherwise. Unless it's noted otherwise, the r²SCAN and rev-vdW-DF2 values are VASP's, shifted by our DFT code's difference from it on single points in r²SCAN. The HSE06 value comes from the same code and supercells as its levels, with no dispersion forces. The rev-vdW-DF2 value comes from single points in VASP on r²SCAN's structures and spins, at each charge within 0.5 eV of the lowest in r²SCAN. HSE06's and rev-vdW-DF2's formation energies haven't been checked against measurements. The charge in mid-gap is +1 in r²SCAN+rVV10, 0 in HSE06, +1 in rev-vdW-DF2. HSE06's value rests on elemental W, and a hybrid is poorly suited to a metal with partly filled d bands.", "r²SCAN+rVV10": {"program": "VASP, shifted towards our DFT code", "charge": 1, "energy_eV": 4.29}, "HSE06": {"program": "our DFT code", "charge": 0, "energy_eV": 4.39, "by_charge_with_fermi_level_at_valence_band_top_eV": {"+1": 3.62, "0": 4.39, "−1": 5.66}}, "rev-vdW-DF2": {"program": "VASP, shifted towards our DFT code", "charge": 1, "energy_eV": 4.46}, "agreement": {"on_the_sign": "they agree", "spread_eV": 0.17, "spread_as_percent_of_the_mean_size": 4}}, "explaining_quantities": {"about": "These are for the first supercell, and the charges that came out stable, except those whose energy is only an estimate. Each functional relaxes from the last one's structure, and stops once it's predicted to gain under 8 meV more (16 in r²SCAN, after its first step), so distances may be a few hundredths of an Å off its own minimum, or still the last one's. One k-point can split bonds that should be equal, by as much as 6% for a soft centre in a narrow gap, and so a splitting of that size doesn't show a real distortion. A guest's move off its site may be false too. Orbitals are Kohn–Sham ones at the supercell's one k-point, which misses the band edges, and count from that functional's own valence-band top with no correction for the cell's charge, so they aren't transition levels. The nearest atoms needn't all be bonded.", "host_band_edges_on_r²SCAN+rVV10's_structure_with_the_mean_potentials_aligned": {"r²SCAN+rVV10": {"valence_band_top_eV": 0.0, "conduction_band_bottom_eV": 1.42}, "HSE06": {"valence_band_top_eV": -0.26, "conduction_band_bottom_eV": 1.49}}, "host_static_permittivity_in_r²SCAN_principal_values": [11.5, 11.5, 11.5], "r²SCAN+rVV10": {"moments_and_shares": "within VASP's atomic spheres", "nearest_atoms_of_the_replaced_atom_Å": {"Sb": [2.67, 2.67, 2.67, 2.67]}, "by_charge": {"+1": {"nearest_atoms_Å": {"Sb": [2.68, 2.68, 2.68, 2.68]}, "guest_off_its_site_Å": 0.08, "largest_move_of_a_host_atom_Å": 0.06, "the_cell's_moment_μB": 2, "moment_on_the_guest_μB": 1.76, "highest_filled_orbital": {"eV": -0.23, "percent_on_the_guest": 5}, "lowest_empty_orbital": {"eV": 0.79, "percent_on_the_guest": 66}}, "0": {"nearest_atoms_Å": {"Sb": [2.68, 2.69, 2.69, 2.69]}, "guest_off_its_site_Å": 0.07, "largest_move_of_a_host_atom_Å": 0.11, "the_cell's_moment_μB": 3, "moment_on_the_guest_μB": 2.27, "highest_filled_orbital": {"eV": 0.53, "percent_on_the_guest": 66}, "lowest_empty_orbital": {"eV": 1.16, "percent_on_the_guest": 64}}, "-1": {"is_settled": false, "nearest_atoms_Å": {"Sb": [2.62, 2.62, 2.64, 2.65]}, "guest_off_its_site_Å": 0.02, "largest_move_of_a_host_atom_Å": 0.06, "the_cell's_moment_μB": 0, "highest_filled_orbital": {"eV": 0.85, "percent_on_the_guest": 81}, "lowest_empty_orbital": {"eV": 1.49, "percent_on_the_guest": 60}}}}, "HSE06": {"moments_and_shares": "Hirshfeld's and Voronoi's, in our DFT code", "nearest_atoms_of_the_replaced_atom_Å": {"Sb": [2.67, 2.67, 2.67, 2.67]}, "by_charge": {"+1": {"nearest_atoms_Å": {"Sb": [2.67, 2.67, 2.68, 2.68]}, "guest_off_its_site_Å": 0.08, "largest_move_of_a_host_atom_Å": 0.06, "the_cell's_moment_μB": 2, "moment_on_the_guest_μB": 1.79, "highest_filled_orbital": {"eV": -0.28, "percent_on_the_guest": 2}, "lowest_empty_orbital": {"eV": 1.08, "percent_on_the_guest": 41}}, "0": {"nearest_atoms_Å": {"Sb": [2.69, 2.69, 2.69, 2.69]}, "guest_off_its_site_Å": 0.07, "largest_move_of_a_host_atom_Å": 0.12, "the_cell's_moment_μB": 3, "moment_on_the_guest_μB": 2.37, "highest_filled_orbital": {"eV": 0.39, "percent_on_the_guest": 39}, "lowest_empty_orbital": {"eV": 1.48, "percent_on_the_guest": 40}}, "-1": {"nearest_atoms_Å": {"Sb": [2.69, 2.69, 2.71, 2.71]}, "guest_off_its_site_Å": 0.03, "largest_move_of_a_host_atom_Å": 0.07, "the_cell's_moment_μB": 4, "moment_on_the_guest_μB": 2.89, "highest_filled_orbital": {"eV": 0.92, "percent_on_the_guest": 41}, "lowest_empty_orbital": {"eV": 1.82, "percent_on_the_guest": 38}}}}, "DD-RSH-CAM": {"moments_and_shares": "Hirshfeld's and Voronoi's, in our DFT code", "nearest_atoms_of_the_replaced_atom_Å": {"Sb": [2.67, 2.67, 2.67, 2.67]}, "by_charge": {"+1": {"nearest_atoms_Å": {"Sb": [2.67, 2.67, 2.68, 2.68]}, "guest_off_its_site_Å": 0.09, "largest_move_of_a_host_atom_Å": 0.06, "the_cell's_moment_μB": 2, "moment_on_the_guest_μB": 1.89, "highest_filled_orbital": {"eV": -0.27, "percent_on_the_guest": 2}, "lowest_empty_orbital": {"eV": 1.14, "percent_on_the_guest": 39}}, "0": {"nearest_atoms_Å": {"Sb": [2.69, 2.69, 2.69, 2.7]}, "guest_off_its_site_Å": 0.08, "largest_move_of_a_host_atom_Å": 0.13, "the_cell's_moment_μB": 3, "moment_on_the_guest_μB": 2.45, "highest_filled_orbital": {"eV": 0.32, "percent_on_the_guest": 37}, "lowest_empty_orbital": {"eV": 1.54, "percent_on_the_guest": 39}}, "-1": {"nearest_atoms_Å": {"Sb": [2.7, 2.7, 2.71, 2.72]}, "guest_off_its_site_Å": 0.03, "largest_move_of_a_host_atom_Å": 0.07, "the_cell's_moment_μB": 4, "moment_on_the_guest_μB": 2.96, "highest_filled_orbital": {"eV": 0.86, "percent_on_the_guest": 39}, "lowest_empty_orbital": {"eV": 1.88, "percent_on_the_guest": 37}}, "-2": {"nearest_atoms_Å": {"Sb": [2.7, 2.7, 2.71, 2.71]}, "guest_off_its_site_Å": 0.02, "largest_move_of_a_host_atom_Å": 0.06, "the_cell's_moment_μB": 5, "moment_on_the_guest_μB": 3.36, "highest_filled_orbital": {"eV": 1.33, "percent_on_the_guest": 38}, "lowest_empty_orbital": {"eV": 2.14, "percent_on_the_guest": 2}}}}}, "structure": {"host": {"relaxed_in": "r²SCAN+rVV10", "relaxed_by": "our DFT code", "cell": {"a": 6.158}, "sites": [["Al", "4a", 0, 0, 0], ["Sb", "4c", 0.25, 0.25, 0.25]], "starting_structure": "a measured one from the Crystallography Open Database"}, "defect_in_r²SCAN+rVV10": {"supercell_vectors_Å": [[9.237, 0.0, -9.237], [0.0, 9.237, -9.237], [9.237, 9.237, 0.0]], "the_16_nearest_atoms_from_the_guest_by_charge_Å": {"+1": [["Sb", -1.51, 1.62, -1.51], ["Sb", 1.59, -1.49, -1.56], ["Sb", 1.52, 1.61, 1.51], ["Sb", -1.57, -1.49, 1.58], ["Al", -3.11, -3.03, -0.03], ["Al", -0.02, -3.03, -3.11], ["Al", 0.04, -3.03, 3.12], ["Al", 3.12, -3.03, 0.05], ["Al", -3.09, 0.07, -3.09], ["Al", 3.1, 0.07, 3.1], ["Al", 3.11, 0.13, -3.1], ["Al", -3.1, 0.12, 3.12], ["Al", 0.04, 3.17, -3.08], ["Al", -3.08, 3.17, 0.05], ["Al", -0.02, 3.17, 3.09], ["Al", 3.09, 3.17, -0.03]], "0": [["Sb", -1.61, 1.41, -1.62], ["Sb", 1.6, 1.45, 1.61], ["Sb", -1.55, -1.6, 1.5], ["Sb", 1.5, -1.6, -1.55], ["Al", 3.07, 3.0, -0.01], ["Al", -3.09, 2.99, -0.02], ["Al", -0.02, 2.99, -3.1], ["Al", -0.01, 3.0, 3.08], ["Al", 3.06, -0.05, -3.09], ["Al", -3.1, -0.05, 3.07], ["Al", 3.07, -3.14, -0.01], ["Al", -0.01, -3.14, 3.08], ["Al", 3.11, -0.1, 3.12], ["Al", -0.03, -3.15, -3.11], ["Al", -3.11, -3.15, -0.02], ["Al", -3.15, -0.1, -3.15]], "-1, not settled": [["Sb", -1.51, -1.54, 1.49], ["Sb", 1.49, -1.54, -1.51], ["Sb", -1.53, 1.51, -1.53], ["Sb", 1.53, 1.53, 1.53], ["Al", 3.05, -0.04, -3.08], ["Al", -3.08, -0.04, 3.05], ["Al", 3.07, 3.07, 0.0], ["Al", -0.01, 3.07, 3.07], ["Al", 3.08, 0.0, 3.08], ["Al", -3.1, 3.06, -0.02], ["Al", -0.02, 3.06, -3.09], ["Al", 3.06, -3.1, -0.01], ["Al", -0.01, -3.1, 3.06], ["Al", -3.09, 0.0, -3.09], ["Al", -3.07, -3.1, 0.0], ["Al", 0.0, -3.1, -3.08]]}}}, "notes": {"on all the methods": ["Charges from +3 to −3 were calculated, in a supercell of 54 atoms whose images lie 13.1 Å apart. There, at one mean-value k-point, away from Γ, VASP relaxed 53 defect structures with PBEsol, and then, with r²SCAN+rVV10, the best at each charge that the defect held. A relaxation stops, often at its first step in the second functional, once it is predicted to gain under 4 meV more in the first or 8 meV in the second (16 after its first step), and that gain is counted. One that runs out of steps may have up to 50 meV left. The size correction (after Kumagai and Oba) uses a static permittivity of 11.5. Of the structures in PBEsol, 24 began from random distortions, at charges of +1, 0, −1 and −2. Where PBEsol left other forms near the best there, the lowest few were relaxed in r²SCAN+rVV10 too. Last, two in PBEsol began from the best structure of a nearby charge. That stage found no clearly lower state that is counted. Afterwards the best structure was relaxed again in r²SCAN+rVV10 with another net moment: 4 μB at −1 and 5 μB at −2. Such starting structures were picked by the spins that a hybrid or a second code had found in a first pass, by close d orbitals, or by the next charge's new spin. That gave no clearly lower state that is counted. With 4 μB at −1 it is lower in the first supercell but higher in the larger one, and isn't counted. At the end the best structure was also tried with the net moment that a hybrid had found in a first pass: 4 μB at −1 and 5 μB at −2. Each was relaxed in r²SCAN+rVV10 in the first supercell and, if it was sound there, in the larger one, which decides. That lowered r²SCAN+rVV10's own state by 0.20 eV at −2. At −1 it gave no clearly lower state that is counted in r²SCAN+rVV10. No such find was supplied at other charges, whose changes in the larger supercell stay as they were.", "Only the nearest neighbours are listed, so longer bonds may be left out.", "Every value leaves out spin–orbit coupling, which in r²SCAN+rVV10 narrows the host's gap by 0.21 eV (14%). It is strong in the 5d shell of W, so any level or spin that involves that shell is less sure.", "The host was relaxed with its symmetry kept. On a coarser k-mesh that both codes took, VASP's gap with the supercell's PAW files differs from our DFT code's in HSE06 by +0.052 eV (+3.0%), and in DD-RSH-CAM by +0.204 eV (+11.4%). The conduction-band bottom is set by our DFT code's gap, so depths below it from VASP's cells would change by as much against VASP's own.", "DD-RSH-CAM's share of exact exchange comes from the electronic permittivity in r²SCAN, and wasn't made self-consistent. Fitted to the screening in the random-phase approximation on r²SCAN's bands, its inverse range is 1.14 Å⁻¹.", "The search can still miss a lower structure. In 91 settled defects of a random sample, twelve further random starting structures at each charge that they held lowered the least energy at some Fermi level by over 0.1 eV in 11, in r²SCAN's first supercell. The median of those falls was 0.4 eV (17% of the gap), and the largest 1.9 eV. Counting unstable charges too, 27 of 424 states fell by over 0.1 eV. This record's values include no such further random structures.", "To scale any error here, 0.1 eV is 5.7% of this crystal's gap in HSE06. The tests and other runs of ours that the methods' notes cite mostly used earlier builds of the programs."], "on r²SCAN+rVV10": ["At a charge of −1, HSE06's search found another spin lower, by up to 0.22 eV. That may not have been run or counted in r²SCAN, so its energy there may be too high, and a level wrong or missing.", "Aligned by the mean electrostatic potential, HSE06's valence-band top lies 0.26 eV below r²SCAN+rVV10's, and its conduction-band bottom 0.07 eV above r²SCAN+rVV10's, whose gap is 1.42 eV with the supercell's settings. Unless it is said below, a deep level stays put while those edges move, so its depth changes by that edge's shift.", "With r²SCAN+rVV10, VASP also relaxed the states that are stable or nearly so in a larger supercell, of 128 atoms whose images lie 17.4 Å apart, and corrected them likewise. That changed their energies by +0.03 eV at +1, +0.18 eV at 0, +0.02 eV at −1 and −0.08 eV at −2. In that cell they and the perfect crystal were last relaxed with four k-points in place of one, which by itself changed their energies by up to 0.10 eV. The results include those changes, while the structures and the relaxation that follows a capture are the first cell's. Any other charge takes the change of the nearest one that was repeated. Counting from the valence-band top, the first cell alone gave (+1/0) at 0.80 eV; (0/−1) at 1.55 eV. A still larger cell might move (+1/0), (0/−1) and the formation energy by up to as much again, either way.", "At a charge of +1, with two unpaired electrons and 85% of the atoms' spin on one W, it has 4 Sb at 2.68 Å, where Al had 4 Sb at 2.67 Å. At a charge of 0, with three unpaired electrons and 86% of the atoms' spin on one W, it has 4 Sb at 2.69 Å, where Al had 4 Sb at 2.67 Å. At a charge of −1, it has 4 Sb at 2.62 to 2.65 Å, where Al had 4 Sb at 2.67 Å.", "At a charge of 0 the defect can capture a hole from the valence-band top, which frees 0.95 eV. The atoms then move, by 3.6 amu^½ Å in mass-weighted distance, and give 0.17 eV to phonons, so the emission peaks at 0.78 eV. Of that relaxation, 0.03 eV is the correction for the cell's size, mostly for the ions' polarisation beyond it. The motion and its forces are only those within the cell. By the forces that set off that motion, the phonons' mean energy is 23 meV, and so the Huang–Rhys factor is 7.2. That makes the band 0.15 eV wide at half its height in the cold, and 0.23 eV at 300 K. The two states' parabolas cross 0.93 eV up, which is the classical barrier to capture without light. Any error in HSE06's gap passes into these energies. Stiff modes rule the phonons' mean energy, so the Huang–Rhys factor is a lower bound. This isn't the light of a transition within W's own d or f shells, which wasn't calculated. In our tests of an earlier version of this method in GaN, emission peaks were 0.15 to 0.9 eV too low, or 4 to 26% of its gap.", "Where W has a partly filled d or f shell, its levels are less sure, since r²SCAN misplaces such a shell. The spin isn't settled, since in the first supercell, with two unpaired electrons the charge of −1 lies only about 0.01 eV higher than with none.", "With the Fermi level at the valence-band top, the formation energy is 4.03 eV at a charge of +3. By these runs that charge is never stable, and in a larger cell the defect may not keep it.", "The chemical potentials rest on energies at 0 K in r²SCAN+rVV10, by our DFT code, of the elements, the host and any competing phases, each relaxed within its symmetry and searched for lower magnetic states in small cells. Those phases were picked from lists of known and predicted crystals by earlier calculations and learned potentials' estimates, so one may have been missed. Unmeasured cells that seem to be only the host with a little of the guest weren't counted."], "on HSE06": ["Our DFT code then relaxed the perfect cell and nine of the defect's structures in HSE06, on the same lattice but without dispersion forces. The perfect cell's atoms hardly moved. The valence-band top is the perfect cell's highest level, moved by HSE06's step from its k-point to the true top, and the gap of 1.8 eV is HSE06's by our DFT code.", "At each structure's end our DFT code searched for a lower electronic state, with the net spin free. The atoms were held in that search, so it can miss a state that is lower only once they have moved. At a charge of −1 the state that counts is that search's, with four unpaired electrons, and lies 0.22 eV below the state with no net spin from which the search began, which is part of its gain on relaxing.", "With r²SCAN+rVV10, VASP also relaxed the states that are stable or nearly so in a larger supercell, of 128 atoms whose images lie 17.4 Å apart, and corrected them likewise. That changed their energies by +0.03 eV at +1, +0.18 eV at 0, +0.02 eV at −1 and −0.08 eV at −2. In that cell they and the perfect crystal were last relaxed with four k-points in place of one, which by itself changed their energies by up to 0.10 eV. HSE06 wasn't run in that cell, and its energies at those charges are given the same changes. A still larger cell might move a level by up to as much again, either way. Any other charge takes the change of the nearest one that was repeated. But the hybrid's state takes +0.12 eV at −1 instead, which is r²SCAN+rVV10's change for another of its structures or spins.", "As the Fermi level rises through the gap, the defect's charge goes from +1 to 0, then −1. (+1/0) lies 0.76 eV above the valence-band top and 0.99 eV below the conduction-band bottom. (0/−1) lies 1.27 eV above the valence-band top and 0.48 eV below the conduction-band bottom.", "Counting from the valence-band top, the study from r²SCAN+rVV10's energies, in the same gap, has (+1/0) at 0.95 eV; (0/−1) at 1.39 eV.", "At a charge of +1, with two unpaired electrons and 87% of the atoms' spin on one W, it has 4 Sb at 2.67 Å, where Al had 4 Sb at 2.67 Å. At a charge of 0, with three unpaired electrons and 78% of the atoms' spin on one W, it has 4 Sb at 2.69 Å, where Al had 4 Sb at 2.67 Å. At a charge of −1, with four unpaired electrons and 72% of the atoms' spin on one W, it has 4 Sb at 2.70 Å, where Al had 4 Sb at 2.67 Å.", "The defect's own relaxation in HSE06 gained 0.01 eV at +3, 0.00 eV at +1, 0.00 eV at 0, 0.22 eV at −1, 0.01 eV at −2 and 0.01 eV at −3.", "At a charge of +1 the defect can capture an electron from the conduction-band bottom, which frees 0.99 eV. The atoms then move, by 3.7 amu^½ Å in mass-weighted distance, and give 0.15 eV to phonons. By the forces that set off that motion, the phonons' mean energy is 24 meV. Any error in HSE06's gap passes into these energies. This isn't the light of a transition within W's own d or f shells, which wasn't calculated. This hybrid's light, as it's calculated here, wasn't checked against measurement. In r²SCAN+rVV10 a larger supercell with four k-points makes the relaxation energy 38% lower. If the defect's level is nearly degenerate, those four can hide a real Jahn–Teller distortion, and that cell's value may itself be too low. Neither cell's value is known to be right. This capture's own is the first cell's, so it and the distance, Huang–Rhys factor, barrier and emission that go with it can't be trusted. The zero-phonon line doesn't depend on it.", "Where W has a partly filled d or f shell, its levels are less sure, since its starting structures and spins come from semilocal functionals, and a hybrid too can misplace such a shell."], "on DD-RSH-CAM": ["Our DFT code then relaxed the perfect cell and nine of the defect's structures in DD-RSH-CAM, on the same lattice but without dispersion forces. The perfect cell's atoms hardly moved. The valence-band top is the perfect cell's highest level, moved by DD-RSH-CAM's step from its k-point to the true top, and the gap of 1.8 eV is DD-RSH-CAM's by our DFT code. DD-RSH-CAM's share of exact exchange falls from 100% at short range to 10% at long range, which is the inverse of the crystal's electronic permittivity, and is half way between at 0.4 Å.", "At each structure's end our DFT code searched for a lower electronic state, with the net spin free. The atoms were held in that search, so it can miss a state that is lower only once they have moved. At a charge of +3 it found a state 0.06 eV lower, with a net moment of 2.0 μB, which isn't counted, since a carrier is in a band or a wide orbital there, which gains too much by exchange with itself in so small a cell. At a charge of −1 the state that counts is that search's, with four unpaired electrons, and lies 0.30 eV below the state with no net spin from which the search began, which is part of its gain on relaxing.", "With r²SCAN+rVV10, VASP also relaxed the states that are stable or nearly so in a larger supercell, of 128 atoms whose images lie 17.4 Å apart, and corrected them likewise. That changed their energies by +0.03 eV at +1, +0.18 eV at 0, +0.02 eV at −1 and −0.08 eV at −2. In that cell they and the perfect crystal were last relaxed with four k-points in place of one, which by itself changed their energies by up to 0.10 eV. DD-RSH-CAM wasn't run in that cell, and its energies at those charges are given the same changes. A still larger cell might move a level by up to as much again, either way. Any other charge takes the change of the nearest one that was repeated. But the hybrid's state takes +0.12 eV at −1 instead, which is r²SCAN+rVV10's change for another of its structures or spins.", "As the Fermi level rises through the gap, the defect's charge goes from +1 to 0, then −1, then −2. (+1/0) lies 0.76 eV above the valence-band top and 1.03 eV below the conduction-band bottom. (0/−1) lies 1.28 eV above the valence-band top and 0.52 eV below the conduction-band bottom. (−1/−2) lies 1.77 eV above the valence-band top and 0.02 eV below the conduction-band bottom.", "Counting from the valence-band top, the study from r²SCAN+rVV10's energies, in HSE06's gap of 1.8 eV, has (+1/0) at 0.95 eV; (0/−1) at 1.39 eV. That puts (+1/0) 0.81 eV and (0/−1) 0.37 eV below HSE06's conduction-band bottom.", "At a charge of +1, with two unpaired electrons and 89% of the atoms' spin on one W, it has 4 Sb at 2.68 Å, where Al had 4 Sb at 2.67 Å. At a charge of 0, with three unpaired electrons and 81% of the atoms' spin on one W, it has 4 Sb at 2.69 Å, where Al had 4 Sb at 2.67 Å. At a charge of −1, with four unpaired electrons and 74% of the atoms' spin on one W, it has 4 Sb at 2.71 Å, where Al had 4 Sb at 2.67 Å. At a charge of −2, with five unpaired electrons and 67% of the atoms' spin on one W, it has 4 Sb at 2.71 Å, where Al had 4 Sb at 2.67 Å.", "The defect's own relaxation in DD-RSH-CAM gained 0.01 eV at +3, 0.00 eV at +1, 0.00 eV at 0, 0.31 eV at −1, 0.01 eV at −2 and 0.01 eV at −3.", "At a charge of +1 the defect can capture an electron from the conduction-band bottom, which frees 1.03 eV. The atoms then move, by 3.9 amu^½ Å in mass-weighted distance, and give 0.16 eV to phonons. By the forces that set off that motion, the phonons' mean energy is 23 meV. Any error in DD-RSH-CAM's gap passes into these energies. This isn't the light of a transition within W's own d or f shells, which wasn't calculated. This hybrid's light, as it's calculated here, wasn't checked against measurement. In r²SCAN+rVV10 a larger supercell with four k-points makes the relaxation energy 38% lower. If the defect's level is nearly degenerate, those four can hide a real Jahn–Teller distortion, and that cell's value may itself be too low. Neither cell's value is known to be right. This capture's own is the first cell's, so it and the distance, Huang–Rhys factor, barrier and emission that go with it can't be trusted. The zero-phonon line doesn't depend on it.", "Where W has a partly filled d or f shell, its levels are less sure, since its starting structures and spins come from semilocal functionals, and a hybrid too can misplace such a shell. That near the conduction-band bottom, and at so high a charge, (−1/−2) may not lie in the gap at all, given the error of the correction for the cell's size."]}, "run_times": ["HSE06 single point, with a search for lower states, in our DFT code, 2 runs (54 atoms): 14 to 17 s each on one H200.", "HSE06 relaxation, with a search for lower states, in our DFT code, 9 runs (54 atoms): 13 to 35 s each on one H200.", "HSE06 band edges of the host in our DFT code (2 atoms): 6 s on 16 vCPUs (AMD EPYC).", "HSE06 relaxation, with a search for lower states, in our DFT code, 2 runs (54 atoms): 569 to 1,301 s each on 8 vCPUs (AMD EPYC, Intel Xeon).", "DD-RSH-CAM single point, with a search for lower states, in our DFT code, 2 runs (54 atoms): 16 to 24 s each on one H200.", "DD-RSH-CAM relaxation, with a search for lower states, in our DFT code, 9 runs (54 atoms): 10 to 50 s each on one H200.", "DD-RSH-CAM band edges of the host in our DFT code (2 atoms): 7 s on 16 vCPUs (AMD EPYC).", "DD-RSH-CAM relaxation, with a search for lower states, in our DFT code, 2 runs (54 atoms): 584 to 1,305 s each on 8 vCPUs (AMD EPYC, Intel Xeon).", "HSE06 single point of a reference in our DFT code, 2 runs (1 atoms): 9 to 14 s each on 8 vCPUs (AMD EPYC).", "r²SCAN+rVV10 single point, with a search for lower states, in our DFT code, 4 runs (54 atoms): 38 to 225 s each on 8 vCPUs (AMD EPYC, Intel Xeon).", "r²SCAN+rVV10 single point of a reference in our DFT code, 2 runs (1 atoms): 3 to 5 s each on 8 vCPUs (AMD EPYC, Intel Xeon)."]}